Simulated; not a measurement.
{"film": "amorphous InGaZnO₄ (cooled at 3 K/ps)", "defect": "one added H", "method": "Plane-wave PAW DFT in VASP 6.6.1, with the potentials In_d, Ga_d_GW, Zn, O and H, at 450 eV, in a periodic amorphous cell of about 72 metal atoms, made self-consistent at the one k-point (¼, ¼, ¼). Each run begins with a rough one in PBEsol, which in a charged cell gives a BRMIX warning, as it starts from neutral atoms. Every run is a single point at a structure that r²SCAN relaxed in our DFT code, in a cell that a learned potential had quenched. A defect's structure is a minimum from a search about one site. It needn't be the lowest there, nor its charge the stable one. The cell has one defect for about 100 O, and a uniform background cancels any charge. Its O are matched to the perfect film's by the least movement, which also names any vacant site, and a distance from the defect is from the nearest of that site and its H. r²SCAN and LAK are meta-GGAs, and HSE06 is a screened hybrid. A quadrupole coupling, as NMR sees it, is C_Q = eQV_zz/h, where V_zz is the largest principal value in size of the electric field gradient at the nucleus, with the atoms at rest and no spin. η is that tensor's asymmetry, from 0 to 1, and near 1 the sign of C_Q means little. Q is 2.85783 for ²H, −25.58 for ¹⁷O, 772 for ¹¹⁵In, 107 for ⁷¹Ga and 122 for ⁶⁷Zn, in mb (Pyykkö, Mol. Phys. 116, 1328, 2018), the last good to 8%. The cores are frozen, so their polarisation is left out. The atoms described are any H, any hydroxyl's O, the nearest metal to any H on metal and, where electrons are trapped, the nearby metal or pair of metals whose spheres gain most s electrons in r²SCAN. Beside an H, those must also match the metals that hold the electrons in our DFT code. If that leaves no O or no metal, the most changed one is added, which is that within 4 Å whose 1s level the defect moves most, up or down. In, Ga and Zn count as bonded to O within 2.65, 2.35 and 2.5 Å, and to H within 2.45, 2.2 and 2.25, and H to O within 1.3.", "film's_making": "The film is modelled by 8 cubic, periodic and stoichiometric cells of 168 atoms, with no surface and no hydrogen of their own. A learned potential cooled each from a melt, at 3 K/ps from 1,900 to 700 K, at no pressure. r²SCAN relaxed the cells to zero pressure, though a cube keeps a shear stress of about 1 GPa, and aged them: it put a vacancy (neutral, and +2) or a proton at each O, or a hydride beside each metal atom, relaxed, undid that and relaxed again, and kept any form that was over 0.04 eV lower with no O–O or metal–metal bond. A wider search can still find lower ones. A sputtered or ALD film isn't made so, and its structure may differ.", "known_errors": "Against PySCF's r²SCAN with all electrons in 11 small molecules, the gradients at In, Ga and Zn were on average 10 to 12% too small with the usual potentials, and 2 to 4% with semicore ones, which free the next s and p shells. With either they were about 4% too small at O, and 3% too large at H. In four cells of amorphous InGaZnO₄, semicore potentials raised In's by 10%, Ga's by 9% and Zn's by 4%. No value here is corrected for that. In five defects' cells with the usual potentials, a cutoff of 600 eV or four k-points moved an element's in r²SCAN by under 1% on average. No larger cell was tried, and no second code has repeated a film.", "lab_check": "Against seven measured couplings of Zn, Ga and O in crystalline oxides and hydroxides, r²SCAN's median miss was 20%, which misses our bar of 15%, LAK's 20% and HSE06's 18%. r²SCAN's were 20 to 26% too small at three Ga, 43% at the one Zn, and up to 17% too large at three O. With semicore potentials, which we tried afterwards, its median miss was 18%. We found none at In or H, or in a film.", "series": "Quadrupole couplings: added H atoms in amorphous InGaZnO₄ (cooled at 3 K/ps)", "cell": {"name": "cell 8, site 120", "atoms_with_no_defect": "In24 Ga24 Zn24 O96", "side_Å": 12.8, "film's_density_g/cm³": 5.88}, "charge": "−1", "hydrogen_is": "a hydroxyl", "atoms_within_4_Å_of_the_defect_or_described_below,_by_their_numbers_in_this_cell,_xyz_in_Å": "H 168: 0.00 0.00 0.00; O 76: 0.79 -0.60 0.16; O 126: -1.22 0.86 0.25; Ga 35: -2.12 -0.62 0.93; Zn 57: 2.18 1.06 0.91; Ga 47: -0.48 2.28 1.23; In 3: 1.93 -0.90 -1.61; O 114: -1.72 -2.05 -0.20; O 150: 0.98 2.64 -0.04; In 22: 0.17 -2.86 0.25; Zn 69: -2.32 1.54 -1.29; O 128: -1.51 -1.12 2.61; O 134: 0.20 -1.78 -2.68; O 75: 3.03 0.89 -0.80; Zn 59: 0.34 -1.26 3.29; O 100: 1.51 0.49 -3.18; O 111: 2.31 -2.68 -0.44; O 120: 3.11 -0.47 1.74; O 92: 1.26 -2.61 2.19; In 18: -2.02 -2.02 -2.33; O 156: -2.95 -0.11 -2.22; Ga 31: 2.88 -2.17 1.28; O 83: -3.79 0.12 0.73; In 14: 2.25 2.44 -2.02; O 103: -1.39 3.12 -1.90; In 4: 0.62 2.53 3.61", "about_this_form": ["Its H is bonded as at charge +1, and metals nearby trap the two further electrons. Except in Ga-rich films with no In, such forms nearly always lie over their site's form at +1 in HSE06, even with the Fermi level at the conduction edge.", "The film doesn't go back once this defect is undone, so its changes include a lasting rearrangement."], "nuclei": [{"nucleus": "²H of atom 168", "is": "a hydroxyl's H", "neighbours_(and_how_many_O_each_metal_has)": "nearest O at 1.002 and 1.51 Å; its O has In at 2.13 Å (6 O), Zn at 2.29 Å (5 O), In at 2.35 Å (6 O)", "C_Q_MHz": {"r²SCAN": 0.179, "LAK": 0.175, "HSE06": 0.18}, "η": {"r²SCAN": 0.05, "LAK": 0.05, "HSE06": 0.04}}, {"nucleus": "¹⁷O of atom 76", "is": "a hydroxyl's O", "neighbours_(and_how_many_O_each_metal_has)": "In at 2.13 Å (6 O), Zn at 2.29 Å (5 O), In at 2.35 Å (6 O); H at 1.002 Å", "from_the_defect_Å": 1.0, "in_the_perfect_film": "Ga at 1.82 Å (4 O), Zn at 1.93 Å (4 O), In at 2.01 Å (6 O)", "moved_from_there_Å": 3.25, "in_the_perfect_film_in_r²SCAN": {"C_Q_MHz": 5.74, "η": 0.33}, "C_Q_MHz": {"r²SCAN": -3.09, "LAK": -3.33, "HSE06": -3.16}, "η": {"r²SCAN": 0.23, "LAK": 0.17, "HSE06": 0.26}}, {"nucleus": "¹¹⁵In of atom 4", "is": "a metal with a share of the trapped electrons", "neighbours": "O at 2.18, 2.24, 2.40, 2.44 and 2.44 Å; nearest metal Ga at 2.64 Å", "from_the_defect_Å": 4.46, "in_the_perfect_film": "O at 2.01, 2.17, 2.24, 2.24, 2.29 and 2.29 Å; nearest metal Ga at 2.88 Å", "moved_from_there_Å": 0.36, "s_electrons_gained_in_r²SCAN": 0.16, "in_the_perfect_film_in_r²SCAN": {"C_Q_MHz": -306, "η": 0.2}, "C_Q_MHz": {"r²SCAN": -388, "LAK": -399, "HSE06": -413}, "η": {"r²SCAN": 0.17, "LAK": 0.17, "HSE06": 0.17}}, {"nucleus": "⁷¹Ga of atom 47", "is": "a metal with a share of the trapped electrons", "neighbours": "O at 1.85, 1.88 and 1.96 Å; nearest metal In at 2.64 Å", "from_the_defect_Å": 2.63, "in_the_perfect_film": "O at 1.82, 1.85, 1.85 and 1.87 Å; nearest metal Zn at 2.88 Å", "moved_from_there_Å": 0.63, "s_electrons_gained_in_r²SCAN": 0.09, "in_the_perfect_film_in_r²SCAN": {"C_Q_MHz": -13.6, "η": 0.93}, "C_Q_MHz": {"r²SCAN": 23.0, "LAK": 23.6, "HSE06": 23.5}, "η": {"r²SCAN": 0.68, "LAK": 0.75, "HSE06": 0.69}}], "other_atoms_within_4_Å": {"columns": "the atom (and its neighbours), its distance from the defect in Å, C_Q in MHz in the perfect film in r²SCAN, the same here in r²SCAN, LAK and HSE06, and η here in r²SCAN", "rows": ["O 126 (Ga2Zn) 1.51 2.55 3.76 3.55 3.86 0.39", "Ga 35 (4 O) 2.40 9.7 -10.6 -10.6 -11.1 0.44", "Zn 57 (5 O, was 4 O) 2.59 -18.2 25.1 25.7 25.5 0.48", "In 3 (6 O, was 5 O) 2.67 352 -159 -157 -167 0.83", "O 114 (In2Ga) 2.68 5.45 5.29 4.96 5.49 0.32", "O 150 (InGaZn2, was InGaZn) 2.81 -4.64 6.06 5.63 6.30 0.27", "In 22 (6 O, was 5 O) 2.88 91 81 81 87 0.94", "Zn 69 (4 O) 3.06 24.8 16.9 17.2 17.2 0.40", "O 128 (Ga2Zn) 3.22 5.28 5.19 4.85 5.35 0.48", "O 134 (In2GaZn) 3.23 1.41 1.71 1.61 1.82 0.49", "O 75 (In3Zn) 3.26 1.25 -1.87 -1.71 -1.96 0.52", "Zn 59 (4 O, was 5 O) 3.54 -16.5 18.1 18.5 18.6 0.87", "O 100 (In2GaZn) 3.55 -1.41 -1.58 -1.46 -1.70 0.83", "O 111 (In2GaZn, was In2Ga) 3.56 3.18 -1.93 -1.82 -1.93 0.86", "O 120 (InGaZn, was InGaZn2) 3.59 2.66 4.09 3.80 4.26 0.81", "O 92 (In2GaZn) 3.63 1.73 -2.73 -2.59 -2.82 0.25", "In 18 (6 O) 3.68 -225 -210 -210 -221 0.39", "O 156 (In3Zn) 3.69 1.81 1.93 1.72 2.11 0.88", "Ga 31 (4 O) 3.83 23.6 21.7 21.7 22.6 0.85", "O 83 (In2Ga) 3.86 5.71 5.35 5.08 5.52 0.15", "In 14 (6 O) 3.88 -261 207 205 218 0.49", "O 103 (GaZn2, was GaZn3) 3.91 3.05 3.85 3.61 4.00 0.44"]}, "run_times": ["r²SCAN ground state, with core levels and field gradients, in VASP, 2 runs (168 to 169 atoms): 799 to 902 s each on 16 vCPUs (AMD EPYC).", "LAK ground state, with core levels and field gradients, in VASP (169 atoms): 887 s on 16 vCPUs (AMD EPYC).", "HSE06 ground state, with core levels and field gradients, in VASP (169 atoms): 3,227 s on 16 vCPUs (AMD EPYC)."]}